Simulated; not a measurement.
{"formula": "InGa2AlS6", "space_group": "C2/c", "property": "Seebeck coefficient against doping and temperature", "of": {"carriers": "electrons"}, "method": {"name": "Boltzmann equation at a constant relaxation time, on HSE06's bands with spin–orbit coupling, as our own script fitted them to its levels and r²SCAN's", "program": "The DFT code and BoltzTraP2 26.3.1", "known_error": "In our only tests with gaps over 1 eV in r²SCAN, on three oxides and TiCoSb, whose gaps reach 2.2 eV, it fell short of all 14 measured coefficients, typically by a third."}, "notes": ["BoltzTraP2 interpolated the bands from 373 k-points that symmetry leaves distinct, and misses further points near the edges by about 2 meV.", "Each mass is that of one parabolic band with as many electrons and the same conductivity or Seebeck coefficient.", "The values without an axis are for grains of all orientations side by side. In so low a symmetry the axes are the conductivity's principal ones, which are found anew at each doping and temperature.", "While one sign of carrier conducts, the coefficient depends on how the relaxation time changes with energy, and not on its length. The second set of values has scattering in proportion to the density of states, which in doped crystals missed measurements by more, nearly always falling short, and sometimes had the wrong sign.", "Doping only moves the Fermi level in the static crystal's bands, which is crude at 10²¹ per cm³. Phonon drag and polarons are left out, and whether the crystal can be so doped or so heated isn't calculated.", "The remaining notes are on the crystal's structure and ground state.", "The gap in r²SCAN is typically 20 to 30% too narrow, by our tests."], "values": {"net_doping_per_cm3": [1e+18, 1e+19, 1e+20, 1e+21], "seebeck_coefficient_microvolt_per_K": {"300 K": [-302, -145, -70, -31], "600 K": [-449, -267, -140, -55], "900 K": [-548, -356, -196, -73]}, "seebeck_coefficient_with_scattering_by_density_of_states_microvolt_per_K": {"300 K": [-227, -63, -15, 1], "600 K": [-330, -145, -31, -2], "900 K": [-409, -217, -67, -5]}, "seebeck_coefficient_by_axis_microvolt_per_K": {"best conducting": {"300 K": [-302, -143, -74, -37], "600 K": [-444, -262, -141, -64], "900 K": [-546, -354, -193, -82]}, "second": {"300 K": [-306, -152, -67, -23], "600 K": [-459, -276, -137, -45], "900 K": [-552, -359, -197, -63]}, "third": {"300 K": [-299, -140, -68, -32], "600 K": [-443, -261, -141, -55], "900 K": [-547, -355, -199, -72]}}, "conductivity_over_relaxation_time_1e18_per_ohm_m_s": {"300 K": [0.13, 1.2, 8.8, 55], "600 K": [0.11, 1.0, 8.2, 52], "900 K": [0.086, 0.84, 7.3, 47]}, "conductivity_over_relaxation_time_by_axis_1e18_per_ohm_m_s": {"best conducting": {"300 K": [0.15, 1.4, 9.8, 60], "600 K": [0.12, 1.1, 9.0, 57], "900 K": [0.092, 0.9, 7.9, 52]}, "second": {"300 K": [0.13, 1.2, 9.3, 56], "600 K": [0.11, 1.1, 8.6, 52], "900 K": [0.09, 0.89, 7.7, 47]}, "third": {"300 K": [0.12, 1.1, 7.2, 51], "600 K": [0.095, 0.9, 6.9, 47], "900 K": [0.075, 0.73, 6.3, 42]}}, "fermi_level_above_the_conduction_band_bottom_eV": {"300 K": [-0.02, 0.07, 0.21, 0.48], "600 K": [-0.11, 0.01, 0.19, 0.47], "900 K": [-0.25, -0.07, 0.14, 0.45]}, "conductivity_mass_in_electron_masses": {"300 K": [0.21, 0.23, 0.32, 0.51], "600 K": [0.26, 0.28, 0.35, 0.54], "900 K": [0.33, 0.34, 0.39, 0.6]}, "seebeck_mass_in_electron_masses": {"300 K": [0.22, 0.27, 0.51, 1.0], "600 K": [0.35, 0.39, 0.59, 0.93], "900 K": [0.51, 0.53, 0.67, 0.84]}, "highest_power_factor_over_relaxation_time_1e10_W_per_m_K2_s": {"300 K": 6.9, "600 K": 22, "900 K": 36}, "doping_at_that_power_factor_per_cm3": {"300 K": 4e+20, "600 K": 4e+20, "900 K": 4e+20}, "seebeck_coefficient_at_that_power_factor_microvolt_per_K": {"300 K": -49, "600 K": -90, "900 K": -125}, "with_a_coefficient_of_at_least_100_microvolt_per_K": {"highest_power_factor_over_relaxation_time_1e10_W_per_m_K2_s": {"300 K": 3.6, "600 K": 21}, "doping_at_that_power_factor_per_cm3": {"300 K": 3e+19, "600 K": 3e+20}, "seebeck_coefficient_at_that_power_factor_microvolt_per_K": {"300 K": -100, "600 K": -101}}, "gap_of_these_bands_eV": 2.28}, "structure": {"cell": {"a": 11.957, "b": 10.953, "c": 6.369, "beta": 102.04}, "sites": [["In", "4e", 0, 0.2326, 0.25], ["Ga", "8f", 0.192, 0.0935, 0.8027], ["Al", "4e", 0, 0.5976, 0.25], ["S", "8f", 0.1085, 0.4213, 0.1141], ["S", "8f", 0.1273, 0.2663, 0.6228], ["S", "8f", 0.1314, 0.0768, 0.1133]], "relaxed_in": "r²SCAN", "starting_structure": "a calculated one from the Alexandria database"}, "ground_state": {"method": "r²SCAN", "program": "dft", "energy_above_hull_meV_per_atom": 43, "magnetic_order": "none"}, "notes_on_the_results": {"notes": ["The bands are r²SCAN's, corrected by a fit to HSE06's own levels at 36 k-points. Near the edges the fit misses a point that is left out of it by about 4 meV, on average.", "The bands have a gap of 2.28 eV, against a gap of 1.75 eV in r²SCAN with spin–orbit coupling.", "Within 0.3 eV of their bottom, the conduction bands have minima at Γ (one valley), at the zone-boundary point k = (1, 0, 0) (one valley, 0.11 eV higher) and at the zone-boundary point k = (0.5, 0.5, −0.5) (2 valleys, 0.27 eV higher). Here k is in the reciprocal axes of the conventional cell. Valleys with a barrier of under 15 meV between them count as one.", "The highest power factor is sought among the dopings of 10¹⁷ to 10²¹ per cm³ that give the coefficient the carriers' own sign, and leave the Fermi level within 0.5 eV of the gap. At 300 and 600 K its coefficient is under 100 μV/K in size, so the carriers' own conduction of heat would leave a poor thermoelectric."]}, "run_times": {"this_property": ["r²SCAN+SOC single point with band energies, 8 runs (20 atoms, 30 k-points): from 32 s (bands at 6 k-points) to 2.7 min (bands at 91 k-points) on 16 vCPUs (Intel Xeon), summing to 11 min.", "Gaussian-process model of a hybrid's correction to the bands, 3 runs: 1 s each on 4 vCPUs (AMD EPYC), summing to 3 s.", "HSE06+SOC single point with band energies, 3 runs (20 atoms, 12 k-points, light settings): from 93 s (bands at 9 k-points) to 2.5 min (bands at 12 k-points) on 32 vCPUs (Intel Xeon), summing to 6.0 min.", "BoltzTraP2, band interpolation and Boltzmann transport (20 atoms, 11 bands, 373 irreducible k-points): 3 s on 4 vCPUs (AMD EPYC).", "BoltzTraP2, band interpolation and search for valleys (20 atoms, 11 bands, 373 irreducible k-points): 2 s on 4 vCPUs (AMD EPYC).", "Together these used 6.0 vCPU-hours."]}}